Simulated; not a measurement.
{"formula": "Mn2VSe4", "space_group": "C2/m", "property": "lattice thermal conductivity", "of": {"temperature_K": 300}, "method": {"name": "the phonons' Boltzmann equation with three-phonon, four-phonon and isotope scattering but none by electrons or spins, and wave-like tunnelling between branches, on forces from r²SCAN", "program": "The DFT code, phono3py 4.13 and FourPhonon 1.3, with our own scripts for the force constants", "known_error": "In our test on six metals, against the lattice's part in published calculations that have the electrons' scattering, three came within 15% and three were about 2 to 4 times too high, and four carbides and nitrides that we checked for their high values were 4 to 9 times too high."}, "notes": ["The crystal is taken as perfectly ordered, and any mixing of its elements on one kind of site, as in a solid solution, would usually lower the conductivity, and greatly if their masses differ widely.", "The conductivity is a mean over directions, for the perfect lattice as it is at 0 K, whether or not that survives to this temperature.", "The force constants were fitted to the forces in 206 randomly displaced supercells, without the long-range forces of Born charges, which need a gap.", "The forces are those of the ferromagnetic state that was calculated, at 0 K. Heat that the spins carry is left out, and so is their scattering of phonons. That scattering would lower the lattice's part, above all where the spins are disordered.", "In r²SCAN the crystal has no gap, or one of under 0.1 eV. Heat that electrons carry, which is most of a good metal's, is left out, and so is their scattering of phonons. In our test, InAs, InSb and black phosphorus, whose calculated gaps are under 0.1 eV, came within 13% of their measured conductivities. Cu, TiC and θ-TaN came within 15% of the lattice's part in published calculations that have that scattering, but W was 4 times as high. Al was about 2 to 3.5 times as high as published even without it. TiN, HfN, TaC and NbC, which were checked for their high values, were 4 to 9 times as high as published lattice parts.", "The strongest bonds set the cubic forces' share, which says little of a loosely held atom.", "The carriers' medians are weighted by the heat that each mode carries, and that of the free path needn't be the product of the other two. These medians follow whichever modes still carry the heat, so more scattering can raise them.", "Branches are counted from the lowest at each wavevector.", "The phonons' mesh has 1,530 wavevectors, and a listed mode's share of the heat is that of all its equivalent wavevectors together. The modes nearest Γ also stand for the longer waves that the mesh misses, so their shares, and those of the lowest frequencies, depend on the mesh.", "Tunnelling between branches is in the conductivity, and is left out of the shares of the heat and of the medians.", "An element's sites are numbered in the order in which the structure lists them.", "The heat capacity and the diffusivity too are the vibrations' alone.", "The supercells' electrons are smeared by 0.2 eV, which weakens any anomaly that comes from the Fermi surface.", "Wavevectors q are in the reciprocal axes of the conventional cell.", "The remaining notes are on the crystal's structure and ground state.", "Without a U, r²SCAN can turn an insulating sulfide or selenide with moments into a metal, as r²SCAN did GaV₄S₈ in our tests, though most such metals had no gap in HSE06 either.", "r²SCAN can give a metal moments that are too large, or that the real one lacks, and can choose the wrong order."], "values": {"conductivity_W_per_m_K": 2.4, "conductivity_by_axis_W_per_m_K": {"a": 2.2, "b": 2.7, "c": 2.0}, "principal_conductivities_W_per_m_K": [1.9, 2.5, 2.7], "isotopically_pure_conductivity_W_per_m_K": 2.4, "conductivity_in_100_nm_grains_W_per_m_K": 1.9, "conductivity_by_axis_within_one_100_nm_grain_W_per_m_K": {"a": 1.8, "b": 2.3, "c": 1.5}, "frequency_below_which_heat_is_carried_in_100_nm_grains_cm-1": {"50%": 63, "90%": 143}, "percent_of_heat_by_the_lowest_three_branches_in_100_nm_grains": 66, "lattice_thermal_diffusivity_mm2_per_s": 1.2, "isochoric_heat_capacity_MJ_per_m3_K": 1.94, "heat_carriers": {"median_free_path_nm": 13, "median_speed_km_per_s": 2.1, "median_lifetime_ps": 5.8, "percent_of_heat_capacity_that_carries_half_the_heat": 1.9}, "frequency_below_which_heat_is_carried_cm-1": {"50%": 53, "90%": 133}, "percent_of_heat_by_frequency_cm-1": {"0 to 20": 9, "20 to 40": 25, "40 to 60": 23, "60 to 80": 14, "80 to 100": 9, "100 to 120": 7, "120 to 140": 5, "140 to 160": 4, "over 160": 5}, "percent_of_heat_by_branch": {"1": 18, "2": 28, "3": 26, "4": 4, "5": 3, "6": 3, "7 to 21": 17}, "modes_that_carry_the_most_heat": [{"branch": 3, "at": "q = (1/5, 0, 0)", "equivalent_wavevectors": 2, "frequency_cm-1": 25, "speed_km_per_s": 4.3, "lifetime_ps": 52, "percent_of_heat": 3.0}, {"branch": 3, "at": "q = (0, 0, 1/9)", "equivalent_wavevectors": 2, "frequency_cm-1": 30, "speed_km_per_s": 4.6, "lifetime_ps": 32, "percent_of_heat": 2.3}, {"branch": 3, "at": "q = (0, 1/17, 0)", "equivalent_wavevectors": 2, "frequency_cm-1": 23, "speed_km_per_s": 4.3, "lifetime_ps": 34, "percent_of_heat": 1.9}, {"branch": 3, "at": "q = (1/5, 1/17, −1/9)", "equivalent_wavevectors": 4, "frequency_cm-1": 36, "speed_km_per_s": 4.1, "lifetime_ps": 19, "percent_of_heat": 1.8}, {"branch": 2, "at": "q = (1/5, 0, −1/9)", "equivalent_wavevectors": 2, "frequency_cm-1": 16, "speed_km_per_s": 2.5, "lifetime_ps": 69, "percent_of_heat": 1.4}, {"branch": 2, "at": "q = (0, 1/17, 1/9)", "equivalent_wavevectors": 4, "frequency_cm-1": 21, "speed_km_per_s": 2.6, "lifetime_ps": 37, "percent_of_heat": 1.4}, {"branch": 2, "at": "q = (0, 1/17, 0)", "equivalent_wavevectors": 2, "frequency_cm-1": 14, "speed_km_per_s": 2.6, "lifetime_ps": 62, "percent_of_heat": 1.2}, {"branch": 1, "at": "q = (1/5, 0, −1/9)", "equivalent_wavevectors": 2, "frequency_cm-1": 15, "speed_km_per_s": 2.4, "lifetime_ps": 63, "percent_of_heat": 1.2}], "heat_capacity_weighted_anharmonic_linewidth_percent_of_frequency": 2.6, "cubic_forces_at_classical_thermal_displacements_percent_of_harmonic": 21, "four_phonon_percent_of_heat_carrying_phonons_scattering": 8, "tunnelling_percent_of_conductivity": 8}, "structure": {"cell": {"a": 13.185, "b": 3.768, "c": 6.48, "beta": 117.35}, "sites": [["Mn", "4i", 0.268, 0, 0.289], ["V", "2a", 0, 0, 0], ["Se", "4i", 0.1136, 0, 0.4404], ["Se", "4i", 0.3683, 0, 0.0218]], "relaxed_in": "r²SCAN", "starting_structure": "a calculated one from the Alexandria database"}, "ground_state": {"method": "r²SCAN", "program": "dft", "energy_above_hull_meV_per_atom": 33, "magnetic_order": "ferromagnetic"}, "notes_on_the_results": {"notes": ["The direction of the lowest principal value lies 14° from c.", "The conductivity would be 8% higher without four-phonon scattering, and 1% lower in the relaxation-time approximation.", "Our own correction for the longest sound waves, which phono3py's mesh samples poorly, gives 9% of the conductivity.", "The grains' walls are taken to scatter every phonon. The conductivity in grains includes 0.19 W/(m K) of tunnelling, which was calculated again with the walls' scattering added to the modes' widths. The values by axis within one grain include tunnelling.", "Tunnelling isn't calculated again for the mean values without four-phonon scattering and with one isotope of each element, but is held at 0.19 W/(m K).", "By the fitted force constants, the lowest optical mode at Γ is 83 cm⁻¹, moving the atoms mostly along b, with 55% of its kinetic energy on Se (55% on Se1) and 45% on Mn; and the lowest mode of the waves that double the cell, at q = (1, 0, 1/2), is 46 cm⁻¹, with 67% of its kinetic energy on Se (47% on Se1 and 20% on Se2) and 25% on Mn. A mode can be low because its atoms are heavy, so these shares needn't show which atom is held most loosely.", "A separate calculation of its harmonic spectrum, by frozen waves, found no imaginary mode at its own wavevectors."]}, "run_times": {"this_property": ["Drawing of randomly displaced supercells: 2 s on 4 vCPUs (AMD EPYC).", "r²SCAN single point, 210 runs (spin-polarised): from 22 s (21 atoms, 56 k-points) to 2.5 min (35 atoms, 60 k-points) on 16 vCPUs, summing to 2.9 h.", "phono3py and FourPhonon, phonon Boltzmann transport with three-phonon scattering and randomly sampled four-phonon processes, after a fit of force constants to given forces (7 atoms, 1,530 three-phonon q-points): 7.0 min on 16 vCPUs (AMD EPYC).", "Together these used 48 vCPU-hours."]}}